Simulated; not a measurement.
{"formula": "CaWON2", "space_group": "Pmc2_1", "property": "large polarons", "method": {"name": "r²SCAN, by Fröhlich's model and Feynman's solution of it, from the band masses, the Born charges and the vibrations at Γ", "program": "dft", "known_error": "In our tests on six simple semiconductors and halides, the electrons' coupling lay within 20% of the value that follows from measurements in five (listed by Devreese, arXiv:cond-mat/0004497) and was half of it in CuCl (whose measured phonon we took from memory), and holes, edges of d or f bands and compounds of Pb, Bi or Po weren't tested."}, "notes": ["Spin–orbit coupling is left out. Where an edge is made of the levels of W, other than s levels, it can change that carrier's mass severalfold, and the other values change with the mass.", "Masses are in electron masses, at the polar phonons' energy from each band edge, and α is the Fröhlich coupling. The model leaves out short-range forces, which can trap a carrier whatever its α.", "Here k is in the reciprocal vectors of the cell that is given.", "The remaining notes are on the crystal's structure and ground state.", "The gap in r²SCAN is typically 20 to 30% too narrow, by our tests."], "caution": "Some of these results are doubtful; see the notes after them.", "values": {"electron_frohlich_coupling": null, "electron_polaron_binding_meV": null, "electron_polaron_mass_m_e": null, "hole_frohlich_coupling": null, "hole_polaron_binding_meV": null, "hole_polaron_mass_m_e": null, "mean_longitudinal_polar_phonon_meV": null}, "structure": {"cell": {"a": 3.626, "b": 6.101, "c": 5.801}, "sites": [["Ca", "2a", 0, 0.1614, 0], ["W", "2b", 0.5, 0.3154, 0.4797], ["O", "2b", 0.5, 0.1027, 0.7203], ["N", "2a", 0, 0.2299, 0.4074], ["N", "2b", 0.5, 0.431, 0.1347]], "relaxed_in": "r²SCAN", "starting_structure": "a calculated one from the Open Quantum Materials Database"}, "ground_state": {"method": "r²SCAN", "program": "dft", "energy_above_hull_meV_per_atom": 0, "magnetic_order": "none"}, "notes_on_the_results": {"notes": ["A vibration at Γ is imaginary, at 53i cm⁻¹, so the crystal would distort. That vibration's kinetic energy is 72% W and 11% Ca.", "ε∞ is 7.26. What follows is for the undistorted crystal, and leaves out any vibration that stays imaginary with the long wave's own field. By the others, 1/ε∞ − 1/ε₀, as a mean over directions, is 0.108. The longitudinal polar modes that screen most lie between 36 and 117 meV. One mean stands for them only roughly. Of all this, only ε∞ counts as a value.", "Electrons, at a point near k = (0, 0.27, 0): the conductivity mass is 1.6, and α uses ⟨√m⟩² = 2.0. Summed over the polar modes, α is 2.27, and with a mean phonon of 70 meV the length √(ħ/2mω) is 5.2 Å. That is only a few atomic spacings, so the model's values are rough, and the carrier may well trap itself and hop. The polaron is bound by 163 meV, and its mass is 2.8. With the band's anisotropy, the coupling is taken to add to the polaron's mass as α = 2.80 would in a round band. By direction and band, the masses run from about 0.91 to 15 or more, so one mass stands for them only roughly. None of these numbers for the electrons counts as a value, since the crystal would distort.", "Holes, at the zone-boundary point k = (0.5, 0.5, 0.5): the conductivity mass is 1.0, and α uses ⟨√m⟩² = 1.2, over 2 bands. Summed over the polar modes, α is 1.67, and with a mean phonon of 72 meV the length √(ħ/2mω) is 6.7 Å. The polaron is bound by 122 meV, and its mass is 1.5. The bands' mixing, which is left out, would make the polaron heavier. By direction and band, the masses run from about 0.49 to 4.7 or more, so one mass stands for them only roughly. Another valley at a point near k = (0.5, 0.02, 0), 0.11 eV further from the gap, is left out. None of these numbers for the holes counts as a value, since the crystal would distort."]}, "run_times": {"this_property": ["r²SCAN DFPT Γ-point phonons, permittivity and Born charges with their ground state (10 atoms, 128 k-points, further k-points of its own for the field's response): 45 s on 16 vCPUs (Intel Xeon).", "r²SCAN single point with band energies, 7 runs (10 atoms, 72 k-points): from 14 s (bands at 56 k-points) to 20 s (bands at 99 k-points) on 4 vCPUs (Intel Xeon), summing to 1.8 min.", "Together these used 19 vCPU-minutes."]}}